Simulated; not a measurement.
{"formula": "Na2Be4(B2O5)(BO3)2", "space_group": "P1", "property": "relaxed structure and ground state", "method": {"name": "AM05", "program": "VASP 6.6.1", "in_general": "The crystal is relaxed with density functional theory in VASP, a plane-wave PAW code, using AM05, a GGA functional, with spin. DFT starts from a learned potential's guess (PET-MAD or PET-OMat) where that lies near the starting structure, and from the starting structure too where the guess goes far. A few collinear magnetic orders are tried wherever a moment survives, and the relaxation keeps the starting symmetry unless such an order lowers it. All this is at 0 K, for perfectly ordered crystals, without zero-point energy, spin–orbit coupling, a Hubbard U or long-range dispersion forces. VASP gives the energies, forces and stresses, and our own optimiser moves the atoms and the cell, with the stress corrected for the finite cutoff."}, "structure": {"cell": {"a": 8.867, "b": 12.871, "c": 15.315, "alpha": 89.98, "beta": 89.97, "gamma": 69.8}, "sites": [["Na", "1a", 0, 0, 0], ["Na", "1a", -0.0026, 0.5071, 0.6594], ["Na", "1a", 0.0218, 0.4385, 0.2009], ["Na", "1a", 0.0268, 0.9535, 0.5313], ["Na", "1a", 0.1114, 0.5414, 0.9013], ["Na", "1a", 0.1185, 0.987, 0.7599], ["Na", "1a", 0.1229, 0.4699, 0.4341], ["Na", "1a", 0.1772, 0.9139, 0.2947], ["Na", "1a", 0.4752, 0.0302, 0.7925], ["Na", "1a", 0.5182, 0.4896, 0.9366], ["Na", "1a", 0.5234, 0.9627, 0.2568], ["Na", "1a", 0.5249, 0.4201, 0.4034], ["Na", "1a", 0.6206, 0.0093, 0.038], ["Na", "1a", 0.6217, 0.5103, 0.6955], ["Na", "1a", 0.6421, 0.9666, 0.5087], ["Na", "1a", 0.6574, 0.438, 0.1567], ["Be", "1a", 0.0323, 0.7936, 0.8854], ["Be", "1a", 0.0328, 0.2672, 0.0586], ["Be", "1a", 0.0411, 0.2747, 0.5502], ["Be", "1a", 0.0567, 0.747, 0.3905], ["Be", "1a", 0.0964, 0.1884, 0.8876], ["Be", "1a", 0.1024, 0.6885, 0.0534], ["Be", "1a", 0.1049, 0.1557, 0.3944], ["Be", "1a", 0.1097, 0.6632, 0.5591], ["Be", "1a", 0.2894, 0.297, 0.8045], ["Be", "1a", 0.3, 0.7796, 0.6351], ["Be", "1a", 0.3065, 0.2584, 0.3066], ["Be", "1a", 0.3123, 0.7736, 0.143], ["Be", "1a", 0.3291, 0.1836, 0.6428], ["Be", "1a", 0.3314, 0.6999, 0.8065], ["Be", "1a", 0.3314, 0.1798, 0.1352], ["Be", "1a", 0.3525, 0.6575, 0.3011], ["Be", "1a", 0.5305, 0.2821, 0.0601], ["Be", "1a", 0.5374, 0.7892, 0.8943], ["Be", "1a", 0.5415, 0.2581, 0.554], ["Be", "1a", 0.5468, 0.7586, 0.3877], ["Be", "1a", 0.5902, 0.1924, 0.893], ["Be", "1a", 0.6048, 0.6719, 0.0503], ["Be", "1a", 0.6085, 0.6799, 0.5582], ["Be", "1a", 0.6145, 0.1528, 0.3863], ["Be", "1a", 0.7904, 0.2941, 0.8087], ["Be", "1a", 0.8048, 0.7671, 0.1446], ["Be", "1a", 0.8055, 0.787, 0.6367], ["Be", "1a", 0.8119, 0.2585, 0.3045], ["Be", "1a", 0.827, 0.6977, 0.8038], ["Be", "1a", 0.8313, 0.1705, 0.1371], ["Be", "1a", 0.8331, 0.191, 0.6448], ["Be", "1a", 0.8497, 0.6601, 0.3102], ["B", "1a", 0.0603, 0.2398, 0.7224], ["B", "1a", 0.0702, 0.7274, 0.7225], ["B", "1a", 0.0751, 0.2002, 0.2237], ["B", "1a", 0.0794, 0.7126, 0.2223], ["B", "1a", 0.302, 0.2469, 0.9726], ["B", "1a", 0.305, 0.4852, 0.0906], ["B", "1a", 0.3101, 0.748, 0.9739], ["B", "1a", 0.3133, 0.9859, 0.9345], ["B", "1a", 0.3136, 0.4641, 0.2599], ["B", "1a", 0.3202, 0.9738, 0.1053], ["B", "1a", 0.3282, 0.9805, 0.6048], ["B", "1a", 0.327, 0.2089, 0.4724], ["B", "1a", 0.3296, 0.712, 0.4727], ["B", "1a", 0.3377, 0.9612, 0.4346], ["B", "1a", 0.3396, 0.4893, 0.763], ["B", "1a", 0.3428, 0.4622, 0.5909], ["B", "1a", 0.5641, 0.745, 0.7224], ["B", "1a", 0.5646, 0.2313, 0.7244], ["B", "1a", 0.5712, 0.2107, 0.2222], ["B", "1a", 0.5855, 0.6984, 0.2212], ["B", "1a", 0.7997, -0.0061, 0.8494], ["B", "1a", 0.8068, 0.2397, 0.9734], ["B", "1a", 0.8151, 0.7404, 0.9733], ["B", "1a", 0.8148, 0.4749, 0.5152], ["B", "1a", 0.816, 0.2235, 0.4727], ["B", "1a", 0.8173, 0.9886, 0.6799], ["B", "1a", 0.8173, 0.4606, 0.3483], ["B", "1a", 0.8228, 0.7239, 0.4721], ["B", "1a", 0.8313, 0.9679, 0.18], ["B", "1a", 0.8372, 0.4899, 0.8445], ["B", "1a", 0.8392, 0.4716, 0.0138], ["B", "1a", 0.8602, 0.9543, 0.3502], ["O", "1a", 0.0022, 0.7142, 0.1446], ["O", "1a", 0.007, 0.1847, 0.3008], ["O", "1a", 0.0105, 0.6966, 0.2996], ["O", "1a", 0.1879, 0.0257, 0.4092], ["O", "1a", 0.1983, 0.5337, 0.5633], ["O", "1a", 0.2068, 0.2543, 0.7219], ["O", "1a", 0.2096, 0.5617, 0.0348], ["O", "1a", 0.2118, 0.7485, 0.7215], ["O", "1a", 0.2085, 0.0604, 0.8799], ["O", "1a", 0.2154, 0.2243, 0.2226], ["O", "1a", 0.2196, 0.2609, 0.8954], ["O", "1a", 0.2263, 0.2415, 0.0499], ["O", "1a", 0.2254, 0.7292, 0.2246], ["O", "1a", 0.2288, 0.7579, 0.8955], ["O", "1a", 0.229, 0.7576, 0.0515], ["O", "1a", 0.2406, 0.7285, 0.5487], ["O", "1a", 0.2409, 0.2278, 0.5489], ["O", "1a", 0.2481, 0.479, 0.1755], ["O", "1a", 0.2442, 0.216, 0.3951], ["O", "1a", 0.2509, 0.9107, 0.6308], ["O", "1a", 0.2622, 0.4257, 0.7995], ["O", "1a", 0.2618, 0.9761, 0.0198], ["O", "1a", 0.2556, 0.7042, 0.3952], ["O", "1a", 0.2841, 0.3875, 0.3128], ["O", "1a", 0.3041, 0.8979, 0.1626], ["O", "1a", 0.3528, 0.0561, 0.6594], ["O", "1a", 0.3761, 0.5681, 0.8102], ["O", "1a", 0.3908, 0.0486, 0.1288], ["O", "1a", 0.3898, 0.9715, 0.5195], ["O", "1a", 0.3943, 0.471, 0.6765], ["O", "1a", 0.3976, 0.5279, 0.2888], ["O", "1a", 0.4425, 0.8885, 0.3789], ["O", "1a", 0.4413, 0.385, 0.5369], ["O", "1a", 0.4529, 0.413, 0.0665], ["O", "1a", 0.4631, 0.234, 0.9744], ["O", "1a", 0.4609, 0.9197, 0.9071], ["O", "1a", 0.4735, 0.7246, 0.9715], ["O", "1a", 0.4848, 0.7458, 0.7997], ["O", "1a", 0.4878, 0.2241, 0.8018], ["O", "1a", 0.4869, 0.7062, 0.4738], ["O", "1a", 0.4893, 0.2186, 0.1452], ["O", "1a", 0.4915, 0.186, 0.4731], ["O", "1a", 0.4969, 0.2132, 0.6475], ["O", "1a", 0.4983, 0.7216, 0.6464], ["O", "1a", 0.5039, 0.1895, 0.2979], ["O", "1a", 0.5079, 0.6957, 0.144], ["O", "1a", 0.5104, 0.696, 0.2994], ["O", "1a", 0.6905, 0.5422, 0.0361], ["O", "1a", 0.6953, 0.0635, 0.9067], ["O", "1a", 0.7052, 0.2542, 0.724], ["O", "1a", 0.7092, 0.7616, 0.7216], ["O", "1a", 0.7181, 0.2249, 0.2223], ["O", "1a", 0.7185, 0.2598, 0.8979], ["O", "1a", 0.7199, 0.0245, 0.3839], ["O", "1a", 0.724, 0.5538, 0.5711], ["O", "1a", 0.7297, 0.2423, 0.0519], ["O", "1a", 0.7331, 0.7521, 0.5476], ["O", "1a", 0.7333, 0.2296, 0.3948], ["O", "1a", 0.7347, 0.7465, 0.8957], ["O", "1a", 0.7368, 0.2274, 0.5502], ["O", "1a", 0.7388, 0.7368, 0.0506], ["O", "1a", 0.7375, 0.7044, 0.222], ["O", "1a", 0.7474, -0.0034, 0.763], ["O", "1a", 0.7438, 0.7281, 0.3944], ["O", "1a", 0.7493, 0.8988, 0.159], ["O", "1a", 0.7534, 0.464, 0.4325], ["O", "1a", 0.7584, 0.4238, 0.8134], ["O", "1a", 0.7942, 0.3866, 0.2906], ["O", "1a", 0.8067, 0.9096, 0.624], ["O", "1a", 0.8451, 0.0445, 0.1218], ["O", "1a", 0.8654, 0.5675, 0.7926], ["O", "1a", 0.894, 0.0595, 0.6565], ["O", "1a", 0.8992, 0.4775, 0.9298], ["O", "1a", 0.899, 0.5292, 0.3256], ["O", "1a", 0.9008, 0.9619, 0.2624], ["O", "1a", 0.9286, 0.3948, 0.0718], ["O", "1a", 0.9484, 0.9239, 0.8736], ["O", "1a", 0.965, 0.406, 0.5378], ["O", "1a", 0.972, 0.7383, 0.9719], ["O", "1a", 0.971, 0.2148, 0.9725], ["O", "1a", 0.9756, 0.2113, 0.4728], ["O", "1a", 0.9725, 0.878, 0.4], ["O", "1a", 0.9836, 0.2379, 0.645], ["O", "1a", 0.9879, 0.2266, 0.7994], ["O", "1a", 0.9883, 0.6917, 0.4731], ["O", "1a", 0.9949, 0.7265, 0.8008], ["O", "1a", 1.0002, 0.7067, 0.6473], ["O", "1a", 0.9997, 0.198, 0.1454]], "relaxed_in": "AM05", "starting_structure": "a measured one from the Crystallography Open Database", "before_relaxation": {"space_group": "P1", "cell": {"a": 8.844, "b": 12.735, "c": 15.25, "alpha": 89.93, "beta": 89.99, "gamma": 69.72}, "sites": [["Na", "1a", 0, 0, 0], ["Na", "1a", 0.0025, 0.5098, 0.6592], ["Na", "1a", 0.0174, 0.4469, 0.1992], ["Na", "1a", 0.0224, 0.9625, 0.5289], ["Na", "1a", 0.1113, 0.5504, 0.8976], ["Na", "1a", 0.1203, 0.9934, 0.7582], ["Na", "1a", 0.124, 0.4772, 0.4324], ["Na", "1a", 0.1764, 0.9208, 0.2933], ["Na", "1a", 0.472, 0.0388, 0.7917], ["Na", "1a", 0.5167, 0.4963, 0.934], ["Na", "1a", 0.5195, 0.9737, 0.256], ["Na", "1a", 0.5231, 0.4264, 0.3996], ["Na", "1a", 0.6191, 0.0129, 0.0351], ["Na", "1a", 0.6266, 0.5157, 0.694], ["Na", "1a", 0.6404, 0.9753, 0.5073], ["Na", "1a", 0.6527, 0.4481, 0.1559], ["Be", "1a", 0.0294, 0.8028, 0.8827], ["Be", "1a", 0.0321, 0.2748, 0.0568], ["Be", "1a", 0.0405, 0.2827, 0.5473], ["Be", "1a", 0.0571, 0.751, 0.3886], ["Be", "1a", 0.0942, 0.1981, 0.8851], ["Be", "1a", 0.1, 0.6957, 0.051], ["Be", "1a", 0.1042, 0.1602, 0.3929], ["Be", "1a", 0.1083, 0.6684, 0.5578], ["Be", "1a", 0.2859, 0.3081, 0.802], ["Be", "1a", 0.2971, 0.7875, 0.6321], ["Be", "1a", 0.3056, 0.2641, 0.3047], ["Be", "1a", 0.3092, 0.7814, 0.1414], ["Be", "1a", 0.3294, 0.1906, 0.6412], ["Be", "1a", 0.3289, 0.7095, 0.8042], ["Be", "1a", 0.3299, 0.1873, 0.1324], ["Be", "1a", 0.3536, 0.662, 0.2982], ["Be", "1a", 0.5298, 0.2902, 0.0581], ["Be", "1a", 0.5354, 0.7984, 0.8928], ["Be", "1a", 0.5425, 0.2648, 0.5514], ["Be", "1a", 0.5459, 0.7662, 0.3854], ["Be", "1a", 0.5873, 0.201, 0.8906], ["Be", "1a", 0.6022, 0.6788, 0.0479], ["Be", "1a", 0.6065, 0.6871, 0.557], ["Be", "1a", 0.6148, 0.1574, 0.3841], ["Be", "1a", 0.7879, 0.3041, 0.8077], ["Be", "1a", 0.8017, 0.7743, 0.1429], ["Be", "1a", 0.8032, 0.7953, 0.6339], ["Be", "1a", 0.8116, 0.2641, 0.302], ["Be", "1a", 0.8241, 0.706, 0.8007], ["Be", "1a", 0.8313, 0.1758, 0.1346], ["Be", "1a", 0.8325, 0.1986, 0.643], ["Be", "1a", 0.8495, 0.6652, 0.3087], ["B", "1a", 0.0581, 0.2491, 0.7201], ["B", "1a", 0.0668, 0.736, 0.7201], ["B", "1a", 0.0751, 0.2052, 0.2217], ["B", "1a", 0.0776, 0.719, 0.2201], ["B", "1a", 0.2983, 0.2576, 0.9704], ["B", "1a", 0.3018, 0.4925, 0.0885], ["B", "1a", 0.3069, 0.7564, 0.9718], ["B", "1a", 0.3118, 0.9954, 0.9335], ["B", "1a", 0.3141, 0.4692, 0.2566], ["B", "1a", 0.3169, 0.982, 0.1032], ["B", "1a", 0.3259, 0.9886, 0.6025], ["B", "1a", 0.3265, 0.2142, 0.4708], ["B", "1a", 0.3291, 0.7163, 0.4704], ["B", "1a", 0.3363, 0.9676, 0.4331], ["B", "1a", 0.3386, 0.4991, 0.7599], ["B", "1a", 0.3451, 0.4696, 0.5889], ["B", "1a", 0.56, 0.7553, 0.7199], ["B", "1a", 0.5625, 0.241, 0.722], ["B", "1a", 0.5708, 0.2164, 0.22], ["B", "1a", 0.585, 0.7037, 0.2192], ["B", "1a", 0.7959, 0.003, 0.8471], ["B", "1a", 0.8056, 0.2468, 0.9714], ["B", "1a", 0.8122, 0.749, 0.9709], ["B", "1a", 0.8126, 0.482, 0.5125], ["B", "1a", 0.8151, 0.2298, 0.4704], ["B", "1a", 0.8161, 0.9964, 0.678], ["B", "1a", 0.8167, 0.4661, 0.3471], ["B", "1a", 0.8209, 0.7303, 0.4698], ["B", "1a", 0.83, 0.973, 0.179], ["B", "1a", 0.8353, 0.499, 0.8435], ["B", "1a", 0.8389, 0.4804, 0.0116], ["B", "1a", 0.8614, 0.9582, 0.3486], ["O", "1a", 0, 0.7215, 0.1423], ["O", "1a", 0.0072, 0.1879, 0.2985], ["O", "1a", 0.0105, 0.701, 0.2976], ["O", "1a", 0.1843, 0.0297, 0.4107], ["O", "1a", 0.1979, 0.5389, 0.5634], ["O", "1a", 0.2043, 0.2634, 0.7195], ["O", "1a", 0.2068, 0.5687, 0.0318], ["O", "1a", 0.2081, 0.7584, 0.719], ["O", "1a", 0.2094, 0.0693, 0.8768], ["O", "1a", 0.2144, 0.2308, 0.2205], ["O", "1a", 0.2153, 0.273, 0.893], ["O", "1a", 0.2244, 0.2505, 0.0481], ["O", "1a", 0.2242, 0.735, 0.2226], ["O", "1a", 0.2254, 0.768, 0.8933], ["O", "1a", 0.2256, 0.7662, 0.0497], ["O", "1a", 0.2391, 0.735, 0.5465], ["O", "1a", 0.2398, 0.2351, 0.5467], ["O", "1a", 0.2416, 0.4859, 0.1728], ["O", "1a", 0.2447, 0.2201, 0.3927], ["O", "1a", 0.2468, 0.9201, 0.6258], ["O", "1a", 0.2545, 0.4376, 0.7924], ["O", "1a", 0.2555, 0.9848, 0.0178], ["O", "1a", 0.2571, 0.7049, 0.3931], ["O", "1a", 0.285, 0.3937, 0.311], ["O", "1a", 0.2996, 0.9064, 0.1613], ["O", "1a", 0.3532, 0.0625, 0.658], ["O", "1a", 0.3751, 0.5769, 0.8082], ["O", "1a", 0.3909, 0.0552, 0.1254], ["O", "1a", 0.3922, 0.9803, 0.5174], ["O", "1a", 0.4007, 0.4792, 0.6742], ["O", "1a", 0.4037, 0.5311, 0.2819], ["O", "1a", 0.4402, 0.8964, 0.3763], ["O", "1a", 0.4438, 0.3934, 0.5339], ["O", "1a", 0.452, 0.4222, 0.0659], ["O", "1a", 0.46, 0.2443, 0.972], ["O", "1a", 0.4625, 0.9301, 0.9092], ["O", "1a", 0.4704, 0.7326, 0.9692], ["O", "1a", 0.4804, 0.7574, 0.7976], ["O", "1a", 0.4844, 0.235, 0.7996], ["O", "1a", 0.4855, 0.713, 0.4713], ["O", "1a", 0.4882, 0.2256, 0.1429], ["O", "1a", 0.4914, 0.1917, 0.4707], ["O", "1a", 0.4961, 0.2211, 0.645], ["O", "1a", 0.4957, 0.7302, 0.6441], ["O", "1a", 0.5042, 0.1928, 0.2956], ["O", "1a", 0.5056, 0.7025, 0.1416], ["O", "1a", 0.51, 0.7018, 0.2974], ["O", "1a", 0.6881, 0.5491, 0.0326], ["O", "1a", 0.69, 0.071, 0.9044], ["O", "1a", 0.7025, 0.2645, 0.7218], ["O", "1a", 0.7059, 0.7716, 0.7191], ["O", "1a", 0.7174, 0.2304, 0.22], ["O", "1a", 0.7169, 0.267, 0.8955], ["O", "1a", 0.72, 0.0286, 0.382], ["O", "1a", 0.722, 0.5607, 0.5693], ["O", "1a", 0.7288, 0.2491, 0.05], ["O", "1a", 0.7309, 0.7604, 0.5451], ["O", "1a", 0.7321, 0.2351, 0.3921], ["O", "1a", 0.7324, 0.755, 0.8931], ["O", "1a", 0.7364, 0.2334, 0.5482], ["O", "1a", 0.7355, 0.7455, 0.0484], ["O", "1a", 0.7384, 0.7074, 0.2192], ["O", "1a", 0.7413, 0.0055, 0.7604], ["O", "1a", 0.7425, 0.7351, 0.3914], ["O", "1a", 0.745, 0.9058, 0.1601], ["O", "1a", 0.7489, 0.4701, 0.4306], ["O", "1a", 0.753, 0.4337, 0.8154], ["O", "1a", 0.7941, 0.3926, 0.2882], ["O", "1a", 0.806, 0.9188, 0.6212], ["O", "1a", 0.8453, 0.0487, 0.1197], ["O", "1a", 0.8631, 0.5754, 0.7892], ["O", "1a", 0.8957, 0.0671, 0.6572], ["O", "1a", 0.9011, 0.4884, 0.9285], ["O", "1a", 0.9014, 0.5335, 0.3259], ["O", "1a", 0.903, 0.9671, 0.2608], ["O", "1a", 0.9279, 0.4038, 0.0701], ["O", "1a", 0.9465, 0.9344, 0.8699], ["O", "1a", 0.9655, 0.4145, 0.534], ["O", "1a", 0.9684, 0.7486, 0.9699], ["O", "1a", 0.9691, 0.2234, 0.9701], ["O", "1a", 0.9747, 0.2181, 0.4702], ["O", "1a", 0.9746, 0.883, 0.3982], ["O", "1a", 0.9812, 0.247, 0.6426], ["O", "1a", 0.9853, 0.236, 0.7972], ["O", "1a", 0.9874, 0.6957, 0.471], ["O", "1a", 0.9923, 0.7348, 0.799], ["O", "1a", 0.9978, 0.714, 0.645], ["O", "1a", 0.9995, 0.2037, 0.1427]]}}, "values": {"volume_Å3_per_atom": 9.76, "density_g_per_cm3": 2.44, "band_gap_eV": 5.1, "least_direct_gap_eV": 5.1, "magnetic_order": "none"}, "measured": ["The calculation began from the structure of COD 4121298 (Journal of the American Chemical Society, 2013, doi:10.1021/ja410543w)."], "notes_on_the_results": {"notes": ["Relaxed Na₂Be₄(B₂O₅)(BO₃)₂: space group P1, 168 atoms in the primitive cell, 9.76 Å³ per atom, 2.44 g/cm³", "Neighbours: Na1 has 7 O (3 at 2.25 to 2.29 and 4 at 2.72 to 3.18 Å) and 2 Be at 3.03 and 3.11 Å [2 more O at 3.31 to 3.38 Å]. Na2 has 6 O (5 at 2.35 to 2.66 and 1 at 3.08 Å) and 1 Be at 2.96 Å [1 more O at 3.28 Å]. Na3 has 6 O (3 at 2.27 to 2.31 and 3 at 2.71 to 2.78 Å) [1 more O at 3.28 Å]. Na4 has 6 O at 2.35 to 2.87 Å [3 more O at 3.31 to 3.41 Å]. Na5 has 7 O (3 at 2.25 to 2.34 and 4 at 2.64 to 2.85 Å) [1 more O at 3.30 Å]. Na6 and Na13 have 7 O (4 at 2.30 to 2.61 and 3 at 2.91 to 3.02 Å) [more O from 3.25 Å]. Na7 has 7 O (5 at 2.33 to 2.75 and 2 at 3.09 to 3.13 Å) and 1 Be at 3.11 Å [1 more O at 3.30 Å]. Na8 has 7 O (6 at 2.29 to 2.60 and 1 at 2.97 Å) and 1 Be at 2.93 Å [2 more O at 3.29 to 3.30 Å]. Na9 and Na12 have 6 O at 2.27 to 2.86 Å [more O from 3.23 Å]. Na10 has 7 O (3 at 2.34 to 2.41 and 4 at 2.75 to 2.97 Å) [2 more O at 3.33 to 3.40 Å]. Na11 has 6 O (3 at 2.32 to 2.41 and 3 at 2.77 to 2.93 Å) [2 more O at 3.25 to 3.34 Å]. Na14 has 7 O (3 at 2.24 to 2.26 and 4 at 2.67 to 3.15 Å) and 1 Be at 3.00 Å [1 more O at 3.27 Å]. Na15 has 5 O (3 at 2.22 to 2.25 and 2 at 2.66 to 2.73 Å) [1 more O at 3.05 Å]. Na16 has 8 O at 2.36 to 3.12 Å and 1 Be at 3.01 Å [2 more O at 3.49 to 3.51 Å]. Be1 to Be32 have 4 O at 1.58 to 1.70 Å [BeO₄ tetrahedron, angles 104 to 118°]. B1 to B32 have 3 O at 1.35 to 1.41 Å. O1 to O3, O6, O11, O12, O14, O17, O38, O40, O43, O47, O51, O59 to O62, O64, O81, O83 and O88 have 1 B at 1.37 to 1.38 Å and 2 Be at 1.63 to 1.68 Å. O4, O7, O25, O26, O31, O36, O54 and O67 have 1 B at 1.36 Å, 1 Be at 1.59 to 1.61 Å and 2 Na (1 at 2.24 to 2.29 and 1 at 2.70 to 2.98 Å). O5, O20, O28, O34, O48, O65, O70, O72, O74, O78 and O82 have 1 B at 1.36 to 1.37 Å, 1 Be at 1.58 to 1.61 Å and 2 Na at 2.27 to 2.58 Å. O8, O10, O16, O23, O35, O37, O41, O42, O45, O52, O53, O56, O80 and O84 to O86 have 1 B at 1.37 to 1.38 Å, 2 Be at 1.63 to 1.70 Å and 1 Na at 2.72 to 3.02 Å. O9, O24, O27, O49, O68 and O71 have 1 B at 1.36 to 1.37 Å, 1 Be at 1.60 to 1.61 Å and 3 Na (1 at 2.30 to 2.36 and 2 at 2.63 to 2.92 Å). O13, O39, O44, O57, O58, O79 and O87 have 1 B at 1.38 to 1.39 Å, 2 Be at 1.64 to 1.69 Å and 1 Na at 2.51 to 2.67 Å. O15, O19, O46 and O50 have 1 B at 1.37 to 1.38 Å, 2 Be at 1.63 to 1.68 Å and 1 Na at 3.12 to 3.18 Å. O18, O22, O29, O30, O63, O66, O73 and O75 have 2 B at 1.40 to 1.41 Å (132 to 142° apart) and 1 Na at 2.22 to 2.36 Å. O21 and O33 have 1 B at 1.35 to 1.36 Å, 1 Be at 1.59 Å and 2 Na (1 at 2.25 to 2.27 and 1 at 3.08 to 3.09 Å). O32, O55, O69, O76 and O77 have 1 B at 1.36 to 1.37 Å, 1 Be at 1.59 to 1.61 Å and 2 Na (1 at 2.25 to 2.32 and 1 at 2.60 to 2.66 Å). The shortest Be–Be distance is 2.75 Å, Na–B 2.76 Å and Na–Na 3.30 Å.", "DFT ends in this structure both from the starting structure and from a learned potential's guess.", "Elemental O couldn't be calculated in AM05, so there is no formation energy.", "Magnetism: no moments survive from a start with parallel spins.", "Band gap (AM05): 5.10 eV, direct, at Γ."]}, "run_times": {"this_calculation": ["The learned potential PET-MAD, first guess at the structure, which DFT may not use (168 atoms): 5.6 min on 4 vCPUs (AMD EPYC).", "VASP, AM05 single point, 3 runs (168 atoms): from 33 min (4 k-points, spin-polarised, light settings) to 67 min (12 k-points) on 32 vCPUs, summing to 2.2 h.", "The learned potential PET-OMat, finite-difference Hessian to precondition DFT's relaxation, 2 runs (168 atoms): 4.9 to 5.4 min each on 4 vCPUs (Intel Xeon).", "VASP, AM05 relaxation, 2 runs (168 atoms, 4 k-points, 6 steps): 1.9 to 6.1 h each on 32 vCPUs.", "VASP, AM05 single point with band energies (168 atoms, 8 k-points, bands at 43 k-points): 4.3 h on 32 vCPUs (Intel Xeon).", "Together these used 466 vCPU-hours."]}}